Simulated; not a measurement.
{"step": "CH2C* → CHC* + H*", "face": "Al₃Sc(111)", "about": "Part of a network of reactions for the thermal atomic layer deposition of Al3Sc on itself. The slab was cut from the crystal at rev-vdW-DF2's lattice (a = 4.094 Å), and is 7.3 Å thick, with its lowest 50% of atoms held and Al and Sc outermost. In rev-vdW-DF2 it had the lowest surface energy of 9 endings of 5 low-index faces that aren't polar, each in its smallest cell, at chemical potentials midway between those of the film's equilibria with its two neighbouring solids. In rev-vdW-DF2's tests of this slab with Cl, CO and an adatom, a finer k-mesh than the energies' moved an energy of adsorption by up to 0.03 eV (2.3%), a wider cell (where the site was the same) by 0.04 eV (2.8%), and more held layers by 0.11 eV (7.6%), where the percentages are of those energies' mean size.", "method": "Plane-wave PAW DFT in our DFT code. rev-vdW-DF2 made the structures and vibrations, from starts that learned potentials proposed, and r²SCAN+rVV10, optB88-vdW and RPBE are single points on those structures. optB88-vdW is close kin to rev-vdW-DF2, so their agreement shows little, and RPBE has no dispersion, so it binds large fragments too weakly. A star marks what is adsorbed. Each fragment is alone in its cell on a clean face, where a film that grows is crowded and rough. Energies are electronic, with no zero-point energy unless they say so. The slab is Al48Sc16, with its lowest 32 atoms held, in a cell of 1.16 nm² by 22.5 Å, with a dipole correction. Its k-mesh is 2×2 shifted for structures and 3×3 shifted for energies, which are extrapolated from a Gaussian smearing of 0.2 eV. Each energy had a search for lower electronic states. rev-vdW-DF2's also tested for a magnet, and the other methods have spin only where it found one. Wavenumbers are with the slab held still, so by the reduced mass the stretch of a bond to one of its atoms is too low, by up to about half where that atom is much the lighter. Reactants and products are each at their lowest found, and apart, from runs that aren't among those timed here. Atoms count as bonded within 1.22 times the sum of their covalent radii plus 0.1 Å, and hollows of different stacking aren't told apart.", "search": "The learned potential PET-MAD began 18 scans and 40 guesses with the bonds half made, and refined the lowest, which it also tried at 24 other places. Another learned potential climbed from 32 copies of the lowest tops. DFT tried 4 of the lowest paths, and a lower one may exist. Moves between sites and conformers are taken to be faster than the step. One calculator jumped between all these structures, which is the likely cause of any warning on its trajectory's energy.", "known_errors": ["Against 15 barriers of small molecules on Ru, Rh, Ir and NiAl, derived from measurements (three are those of functionals that match molecular beams, one of them RPBE), the mean absolute error was 0.41 eV (46% of the mean size) in rev-vdW-DF2, 0.50 (55%) in r²SCAN+rVV10, 0.35 (39%) in optB88-vdW and 0.16 (18%) in RPBE. On average rev-vdW-DF2 put the 7 from the gas 0.56 eV (77%) too low, the 5 splittings on the surface 0.29 eV (31%) too low and the 3 recombinations 0.28 eV (22%) too high. In rev-vdW-DF2, 29 differences between them of over 0.2 eV (0.87 on average) were 58% off, and 86% had the right sign. So rev-vdW-DF2 missed our pass mark (0.2 eV and 25%, with differences under 50% off and 85% right in sign). RPBE met it. Trends between faces are barely tested. No measured case had a halogen, a precursor or a large ligand, or was on Mo or a silicide.", "A random 162 steps were searched again on PET-MAD alone, about three times as hard and from another seed. In rev-vdW-DF2 its top was over 0.1 eV lower (about 14% of a typical barrier) in 24, and that much higher in 11. Only 10 of the lower ones were converged saddles that lead to the products, and those were at most 0.5 eV lower.", "As a test of the program alone, VASP made r²SCAN+rVV10 single points on the same structures for 1099 steps of smaller fragments without spin. Its barriers differed from our DFT code's by a mean 0.004 eV (0.6% of their mean size), and by at most 0.03."], "outcome": "The top is a saddle that was converged on DFT's forces, with a negative curvature along its mode. DFT relaxations from its two sides gave the structures before and after it. Those could stop at 0.05 eV/Å, so either may be a shelf and no true minimum.", "top_above_the_reactants_eV": {"rev-vdW-DF2": 1.01, "r²SCAN+rVV10": 1.01, "optB88-vdW": 1.06, "RPBE": 1.13, "range": "0.12 eV, 11% of their mean size (0.05 eV without RPBE)"}, "reaction_energy_eV": {"rev-vdW-DF2": 0.2, "r²SCAN+rVV10": 0.03, "optB88-vdW": 0.19, "RPBE": 0.46, "range": "0.43 eV, 195% of their mean size (0.17 eV without RPBE)", "signs": "too near zero to tell"}, "rates": {"about": "By transition-state theory, at kT/h over the highest in free energy of the top and the two sides, with no tunnelling, diffusion or count of equivalent paths. Where two fragments meet, a constant is per site, and is to be multiplied by both coverages. The adsorbate's atoms vibrate harmonically on a rigid slab, with imaginary modes and those under 50 cm⁻¹ raised to that, which understates the entropy of what is loosely bound.", "°C": [200, 300, 400], "forward": {"rev-vdW-DF2_zero_point_change_to_the_top_eV": -0.18, "rev-vdW-DF2_prefactor_over_the_top_at_300_°C_per_s": "6.4e+12", "log10_rate_constant_per_s": {"rev-vdW-DF2": [3.8, 5.5, 6.6], "r²SCAN+rVV10": [3.8, 5.4, 6.6], "optB88-vdW": [3.3, 5.0, 6.2], "RPBE": [2.6, 4.4, 5.7], "range": [1.2, 1.1, 0.9], "range_without_RPBE": [0.5, 0.5, 0.4]}}, "backward": {"rev-vdW-DF2_zero_point_change_to_the_top_eV": -0.02, "rev-vdW-DF2_prefactor_over_the_top_at_300_°C_per_s": "2.6e+13", "log10_rate_constant_per_s": {"rev-vdW-DF2": [4.9, 6.5, 7.6], "r²SCAN+rVV10": [3.1, 5.0, 6.3], "optB88-vdW": [4.3, 5.9, 7.1], "RPBE": [6.5, 7.8, 8.7], "range": [3.4, 2.8, 2.4], "range_without_RPBE": [1.8, 1.5, 1.3]}}}, "in_rev-vdW-DF2": {"apart": {"CH2C*": "C to 2 Al and 1 Sc", "CHC*": "C to 3 Al and 1 Sc; C to 2 Al and 1 Sc", "H*": "H to 2 Al and 1 Sc"}, "along_the_path": {"before": {"eV_against_the_top_on_the_structures_mesh": -0.98, "parting_C2–H3_Å": 1.1, "bonded": "C to 2 Al and 1 Sc"}, "top": {"eV_against_the_top_on_the_structures_mesh": 0.0, "parting_C2–H3_Å": 1.57, "bonded": "C to 2 Al and 1 Sc; C to 1 Al and 1 Sc; H to 1 Al and 1 Sc"}, "after": {"eV_against_the_top_on_the_structures_mesh": -0.43, "parting_C2–H3_Å": 2.67, "bonded": "C to 2 Al and 1 Sc; C to 1 Al and 1 Sc; H to 2 Al and 1 Sc"}}, "at_the_top": {"bonds_to_the_slab_Å": {"C1–Al(s)": [1.94, 2.3], "C1–Sc(s)": [2.31], "C2–Al(s)": [2.3], "C2–Sc(s)": [2.42], "H3–Al(s)": [1.95], "H3–Sc(s)": [1.96]}, "own_bonds_Å": {"C1–C2": 1.31, "C2–H4": 1.09}, "bader_charge_e": -1.91, "bader_charges_e": {"C1": -1.07, "C2": -0.49, "H3": -0.46, "H4": 0.12}, "work_function_eV": {"clean": 4.43, "with_it": 4.26}, "d_band_centre_of_the_bonded_atoms_when_clean_eV": 1.95, "largest_move_of_a_slab_atom_Å": 0.16, "wavenumbers_cm-1": "841i 177 243 293 389 429 610 722 974 1369 1564 3121", "structure_Å": "C1 0.00 0.00 1.25; C2 1.01 0.69 1.72; H3 2.47 0.57 1.17; H4 1.27 1.28 2.60; Sc(s) 1.72 -0.70 -0.12; Al(s) -1.25 -0.84 0.02; Al(s) 0.18 1.88 -0.06; Al(s) 3.22 1.82 -0.11"}}, "run_times": ["a search for a fragment's poses with the learned potential PET-MAD (68 atoms): 165 s on 16 vCPUs (AMD EPYC).", "a search for a step's saddles with the learned potential PET-MAD (68 atoms): 853 s on 16 vCPUs (AMD EPYC).", "rev-vdW-DF2 search for a saddle and its ends in our DFT code, with the learned potential PET-MAD choosing the steps, 2 runs (68 atoms): 460 to 557 s each on 16 vCPUs (AMD EPYC).", "rev-vdW-DF2 relaxation of a slab in our DFT code (64 atoms): 17 s on 16 vCPUs (AMD EPYC).", "rev-vdW-DF2 single point on a slab in our DFT code, with a search for lower electronic states, 3 runs (64 to 68 atoms): 12 to 169 s each on 16 vCPUs (AMD EPYC).", "r²SCAN+rVV10 single point on a slab in our DFT code, with a search for lower electronic states, 2 runs (64 to 68 atoms): 69 to 78 s each on 16 vCPUs (AMD EPYC).", "optB88-vdW single point on a slab in our DFT code, with a search for lower electronic states, 2 runs (64 to 68 atoms): 29 to 32 s each on 16 vCPUs (AMD EPYC).", "RPBE single point on a slab in our DFT code, with a search for lower electronic states, 2 runs (64 to 68 atoms): 23 to 25 s each on 16 vCPUs (AMD EPYC).", "searches for saddles and their ends with a learned potential, and not DFT (68 atoms): 20 s on one shared H100.", "rev-vdW-DF2 force constants of an adsorbate by finite differences in our DFT code (68 atoms): 332 s on 16 vCPUs (AMD EPYC)."]}